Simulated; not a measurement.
{"formula": "NdP3O9", "space_group": "C222_1", "property": "dielectric response", "method": {"name": "r²SCAN perturbation theory, at 0 K", "program": "our DFT code", "known_error": "In our tests against measurements, in r²SCAN, electronic permittivities of main-group and closed-shell compounds were typically 4% too high (65 crystals), and static ones under 20 were 4% off (85, mostly measured at room temperature); in oxides with 4f in the core, three electronic ones were within 7% and four static ones under 30 were 1 to 22% off."}, "notes": ["The indices and the reflectance, at normal incidence, hold well below the gap and above the vibrations, and the polarisability is by Clausius and Mossotti's relation. A single permittivity is a mean over directions, and the single index and the reflectance follow from the mean electronic permittivity. The principal indices are listed lowest first, and the birefringence is their spread.", "Tensors have x along a and y in the plane of a and b, and a Born tensor is that of the atom at its site's listed position, with a row for each direction of the field. An element's sites are numbered in the structure's order.", "The listed frequencies are harmonic, at Γ and transverse, with each degenerate set given once. Stability away from Γ wasn't calculated.", "The static permittivity is for a cell that keeps its shape, so it leaves out any part from a piezoelectric strain.", "The remaining notes are on the crystal's structure and ground state.", "Nd is calculated as trivalent, with its 4f electrons held in the core, so their moment and levels are left out. Its PAW file is pslibrary's, regenerated with an added f projector that was set by agreement with VASP.", "The gap in r²SCAN is usually too narrow, but the 4f levels that are left out, above all Pr's and Tb's, can really lie inside a wide gap, and make the real one narrower still."], "caution": "The crystal's structure or ground state is in some doubt; see the notes after the results.", "values": {"static_permittivity": 6.77, "electronic_permittivity": 2.66, "ionic_permittivity": 4.12, "refractive_index": 1.63, "principal_refractive_indices": [1.599, 1.639, 1.653], "birefringence": 0.054, "reflectance_below_the_gap": 0.057, "electronic_polarisability_Å3_per_formula_unit": 14.9, "static_permittivity_tensor": [[7.18, 0, 0], [0, 6.17, 0], [0, 0, 6.97]], "electronic_permittivity_tensor": [[2.73, 0, 0], [0, 2.69, 0], [0, 0, 2.56]], "born_charges_e": [{"site": "Nd", "mean": 4.26, "tensor": [[4.52, 0, 0], [0, 4.41, 0.36], [0, 0.02, 3.84]]}, {"site": "P1", "mean": 3.75, "tensor": [[4.26, 0, 0], [0, 3.59, 0.32], [0, -0.53, 3.41]]}, {"site": "P2", "mean": 3.72, "tensor": [[3.66, 0.05, 0], [-0.16, 3.94, 0.48], [0.08, -0.29, 3.57]]}, {"site": "O1", "mean": -1.76, "tensor": [[-0.9, 0, 0.05], [0, -1.17, 0], [-0.14, 0, -3.2]]}, {"site": "O2", "mean": -1.68, "tensor": [[-1.19, 0.43, 0.02], [0.48, -2.87, -0.11], [0.06, -0.29, -0.99]]}, {"site": "O3", "mean": -1.76, "tensor": [[-2.29, -1.13, 0.21], [-1.15, -1.98, 0.14], [0.32, 0.27, -1.02]]}, {"site": "O4", "mean": -1.77, "tensor": [[-1.85, 0.02, 0.45], [0.02, -1.0, -0.01], [0.4, -0.12, -2.46]]}, {"site": "O5", "mean": -1.63, "tensor": [[-2.27, -0.72, -0.28], [-0.62, -1.51, -0.15], [-0.36, -0.17, -1.12]]}], "infrared_active_frequencies_cm-1": [44, 44, 53, 63, 92, 108, 108, 127, 128, 144, 164, 170, 198, 207, 220, 222, 224, 271, 274, 280, 294, 321, 342, 343, 354, 366, 380, 403, 450, 461, 461, 467, 491, 497, 517, 527, 555, 557, 566, 677, 708, 765, 806, 941, 994, 998, 1051, 1075, 1107, 1131, 1146, 1158, 1166, 1175, 1266, 1273, 1281], "permittivity_that_each_adds": [0.1, 0.0, 0.03, 0.0, 0.19, 0.01, 0.26, 0.11, 0.1, 0.18, 0.01, 0.54, 0.01, 0.4, 0.32, 0.1, 0.37, 0.05, 0.0, 0.01, 0.0, 0.0, 0.0, 0.03, 0.0, 0.01, 0.01, 0.0, 0.12, 0.0, 0.18, 0.04, 0.03, 0.04, 0.11, 0.0, 0.03, 0.04, 0.04, 0.0, 0.0, 0.04, 0.01, 0.05, 0.05, 0.12, 0.04, 0.0, 0.08, 0.01, 0.07, 0.01, 0.0, 0.0, 0.06, 0.0, 0.1], "other_optical_frequencies_cm-1": [85, 152, 157, 232, 244, 288, 339, 357, 434, 464, 530, 557, 683, 743, 1050, 1089, 1202, 1276], "highest_polar_longitudinal_frequency_cm-1": 1365}, "structure": {"cell": {"a": 8.556, "b": 11.214, "c": 7.319}, "sites": [["Nd", "4a", 0.1235, 0, 0], ["P", "4a", 0.7485, 0, 0], ["P", "8c", 0.01, 0.3254, 0.4535], ["O", "4b", 0, 0.3763, 0.25], ["O", "8c", 0.0202, 0.1957, 0.0404], ["O", "8c", 0.1384, 0.3911, 0.9564], ["O", "8c", 0.1531, 0.02, 0.6677], ["O", "8c", 0.1546, 0.3732, 0.5374]], "relaxed_in": "r²SCAN", "starting_structure": "a measured one from the Crystallography Open Database"}, "ground_state": {"method": "r²SCAN", "program": "our DFT code", "energy_above_hull_meV_per_atom": 0, "magnetic_order_without_4f_moments": "none"}, "notes_on_the_results": {"notes": ["Of the 4.12 that the ions add to the mean permittivity, 0.54 comes from the vibration at 170 cm⁻¹ (kinetic energy 60% O, 29% Nd and 11% P), 0.40 from that at 207 cm⁻¹ (59% O and 31% Nd) and 0.37 from that at 224 cm⁻¹ (79% O and 17% Nd). The lowest vibration that adds 0.1 or more is at 44 cm⁻¹ (47% O, 32% Nd and 21% P), and adds 0.10. The polar vibrations' mean frequency, weighted by what each adds and taken over inverse squares, is 151 cm⁻¹.", "The lowest optical vibration's kinetic energy is 47% O, 32% Nd and 21% P, and the highest one's 55% O and 45% P.", "The remaining notes are on the crystal's structure and ground state.", "Learned potentials relaxed some other structures of this formula and put them higher, and DFT didn't calculate them, so one may still be lower."]}, "run_times": {"this_property": ["Our DFT code, r²SCAN DFPT Γ-point phonons, permittivity and Born charges with their ground state (26 atoms, 32 k-points): 11 min on 16 vCPUs (AMD EPYC)."]}}